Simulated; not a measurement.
{"reaction": "YCp2(NHMe) → YCp2 + NHMe", "what": "Loss of NHMe from bis(cyclopentadienyl)(methylamido)yttrium as a radical, in the gas", "ligands": {"Cp": "cyclopentadienyl", "NHMe": "methylamido"}, "about": "Each species is calculated as one uncharged molecule in vacuum, in its lowest form found, whatever its form in a real solid, liquid or vapour. Molecules are chosen to fill series, and some have never been made.", "series": ["Loss of NHMe from MCp2(NHMe) as a radical, in the gas", "Loss of X from YCp2X as a radical, in the gas", "Loss of NHMe from Y(NHMe)Z2 as a radical, in the gas"], "method": {"program": "The DFT code, in Gaussian basis sets, with all electrons and scalar relativity (X2C).", "structures": "Shapes, conformers and spins were searched with the learned potential OrbMol-v2. The lowest few of each spin were then relaxed in PBE0-D3(BJ), which also gave the harmonic vibrations. That used x2c-TZVPPall on C and H, and the energies' basis on other atoms.", "energies": "Single points on those structures, each with a search for lower electronic states, in x2c-TZVPPall (quadruple zeta from K on) with added diffuse functions, and with no counterpoise correction. Open shells are unrestricted, and so is a singlet where that lowers it. Each species has the spin that is lowest in ωB97M-V, which is the main method. ωB97M(2) is a double hybrid. Its second-order term can fail badly for a partly filled d shell, above all in the first row.", "CCSD(T)": "On restricted Hartree–Fock orbitals, in x2c-TZVPPall, plus MP2's change on going to x2c-QZVPPall with added diffuse functions. Hf to Hg instead have cc-pwCVTZ-PP and cc-pwCVQZ-PP, with core potentials. The valence is correlated, with any shells just under it, and the rest is frozen. It isn't extrapolated to a complete basis.", "thermal_terms": "An ideal gas at 1 bar, of rigid rotors with PBE0-D3(BJ)'s unscaled harmonic vibrations. The entropy of modes under about 100 cm⁻¹ is damped by Grimme's formula. Only one conformer counts, so entropies and free energies of floppy molecules are rough. All the methods share these terms, and the spin–orbit shift.", "charges_and_bond_orders": "Intrinsic charges and spin populations come from the DFT code's own form of intrinsic atomic orbitals, and bond orders are Wiberg–Mayer indices in similar orbitals.", "spin_orbit_coupling": "Its shift is that of self-consistent two-component PBE0, in a triple-zeta basis with spin–orbit core potentials on heavy atoms. A light degenerate radical has its first-order lowering instead, and a free F, Cl or Br atom has its hydride's shift plus that lowering (an atom's from the DFT code's built-in PBE atom)."}, "check_against_measurements": "This reaction counts as unchecked, as the check had too few cases like it. On 30 measured transition metals' bond enthalpies (nearly all to F, Cl or methyl, and none of them to Zr or Hf), ωB97M-V is off by a mean of 18 kJ/mol (4.8%), and passes the marks that were set beforehand.", "check_of_the_search": "Of 139 random reactions that were searched again, with 2.5 times the effort and other random starts, 0 of 263 species and 2 of 32 saddles came out over 4 kJ/mol lower. The largest fall in a barrier was 41 kJ/mol (13%). The reaction enthalpies moved by a mean of 0.1 kJ/mol (0.04%). That leaves out 1 whose repeat hadn't ended.", "doubts": ["Some of these results are doubtful; see the notes after them."], "products_less_reactants": {"enthalpy_at_298_K_kJ_per_mol": {"ωB97M-V": 391.6, "PBE0-D3(BJ)": 371.3, "r²SCAN-D4": 367.7, "ωB97M(2)": 385.0, "CCSD(T)": 391.8}, "agreement": "The 5 values agree on its sign. They span 24 kJ/mol, or 6% of ωB97M-V's.", "its_parts_kJ_per_mol": {"ωB97M-V electronic energy": 401.8, "spin–orbit shift": 0.0, "PBE0-D3(BJ) zero-point energy": -11.4, "heating to 298 K": 1.3}, "PBE0-D3(BJ)_entropy_at_298_K_J_per_mol_K": 184, "ωB97M-V_Gibbs_energy_at_1_bar_kJ_per_mol": {"298 K": 337, "500 K": 298, "700 K": 261}, "D3(BJ)_dispersion's_part_of_PBE0's_value_kJ_per_mol": 13.2}, "the_broken_bond_in_PBE0-D3(BJ)": {"ligand": "NHMe", "distances_Å": {"Y–N": 2.149}, "bond_order": 0.98, "relaxed_force_constant_N_per_m": 227, "ligand's_intrinsic_charge_e": -0.37, "ligand's_Bader_charge_e": -0.67, "electronic_energy_to_part_the_unrelaxed_fragments_kJ_per_mol": 384, "their_relaxation_afterwards_kJ_per_mol": {"the rest": -1, "the ligand": -2}}, "ceilings_on_the_rate": {"method": "A rough ceiling, as no path was searched: the equilibrium constant, times the rate at which the two products would rejoin if every collision of hard spheres 5 Å across did so, and at most kT/h. A barrier to rejoining, a change of spin or the need to line up makes the real rate lower, perhaps by powers of ten. It's the forward rate alone, in the high-pressure limit, so a small molecule at a reactor's pressure can be far slower, and a surface far faster. The rates aren't checked against measurements, and an error of 10 kJ/mol changes one 8-fold at 300 °C. The methods share their entropies, whose error can be tenfold too, and isn't in the spread.", "200 °C": {"log10_of_the_rate_per_s": {"ωB97M-V": -23.6, "PBE0-D3(BJ)": -21.4, "r²SCAN-D4": -21.0, "ωB97M(2)": -22.9, "CCSD(T)": -23.7}, "spread_across_methods_in_powers_of_ten": 2.7, "in_ωB97M-V": {"set_by": "the products' parting", "ΔH_kJ_per_mol": 390, "log10_of_the_prefactor_of_exp(−ΔH/RT)_per_s": 19.4}}, "300 °C": {"log10_of_the_rate_per_s": {"ωB97M-V": -16.1, "PBE0-D3(BJ)": -14.3, "r²SCAN-D4": -13.9, "ωB97M(2)": -15.5, "CCSD(T)": -16.1}, "spread_across_methods_in_powers_of_ten": 2.2, "in_ωB97M-V": {"set_by": "the products' parting", "ΔH_kJ_per_mol": 389, "log10_of_the_prefactor_of_exp(−ΔH/RT)_per_s": 19.3}}, "400 °C": {"log10_of_the_rate_per_s": {"ωB97M-V": -10.8, "PBE0-D3(BJ)": -9.3, "r²SCAN-D4": -9.0, "ωB97M(2)": -10.3, "CCSD(T)": -10.8}, "spread_across_methods_in_powers_of_ten": 1.9, "in_ωB97M-V": {"set_by": "the products' parting", "ΔH_kJ_per_mol": 387, "log10_of_the_prefactor_of_exp(−ΔH/RT)_per_s": 19.2}}}, "species": [{"species": "YCp2(NHMe)", "name": "bis(cyclopentadienyl)(methylamido)yttrium", "formula": "C11H14NY", "spin": "singlet", "starts_relaxed": {"by the learned potential": 32, "by DFT, until clearly higher": 3}, "in_PBE0-D3(BJ)": {"bonds_to_the_centre": [{"ligand": "Cp", "count": 2, "binds": "by 5 of its 5 possible donor atoms", "distances_Å": {"Y–C": [2.632, 2.632, 2.632, 2.632, 2.642]}, "sum_of_those_bonds'_orders": 0.99, "ligand's_intrinsic_charge_e": -0.43}, {"ligand": "NHMe", "count": 1, "distances_Å": {"Y–N": 2.149}, "bond_order": 0.98, "relaxed_force_constant_N_per_m": 227, "ligand's_intrinsic_charge_e": -0.37}], "angles_degrees": {"Cp–Y–Cp": [137], "Cp–Y–N": [111, 112]}, "centre's_charge_e": {"intrinsic": 1.24, "Bader": 1.99}, "dipole_moment_D": 0.49, "highest_filled_level_eV": -5.86, "orbital_gap_eV": 4.74, "zero_point_energy_kJ_per_mol": 579.0, "entropy_at_298_K_J_per_mol_K": 486, "strongest_harmonic_infrared_bands_[cm⁻¹,km/mol]": [[457, 61], [790, 380], [1039, 72], [1128, 108], [2976, 168]], "atoms_Å": "Y 0.000 0.000 0.000; C -0.401 -1.721 -1.951; C 0.600 -0.849 -2.418; C 0.019 0.427 -2.598; C -1.344 0.338 -2.249; C -1.603 -0.987 -1.840; H -0.272 -2.768 -1.718; H 1.631 -1.109 -2.606; H 0.522 1.308 -2.969; H -2.064 1.141 -2.292; H -2.561 -1.378 -1.529; C -0.526 0.793 2.462; C 0.463 1.674 1.987; C -0.106 2.455 0.956; C -1.452 2.063 0.804; C -1.710 1.027 1.724; H -0.406 0.069 3.254; H 1.477 1.746 2.352; H 0.391 3.241 0.405; H -2.160 2.481 0.105; H -2.657 0.527 1.867; C 2.304 -2.421 0.377; N 1.515 -1.289 0.812; H 2.050 -2.685 -0.652; H 2.135 -3.320 0.985; H 3.384 -2.223 0.395; H 1.772 -1.069 1.769"}}, {"species": "YCp2", "name": "bis(cyclopentadienyl)yttrium", "formula": "C10H10Y", "spin": "doublet", "⟨S²⟩_in_ωB97M-V": 0.751, "starts_relaxed": {"by the learned potential": 32, "by DFT, until clearly higher": 3}, "in_PBE0-D3(BJ)": {"bonds_to_the_centre": [{"ligand": "Cp", "count": 2, "binds": "by 5 of its 5 possible donor atoms", "distances_Å": {"Y–C": [2.611, 2.612, 2.614, 2.622, 2.627]}, "sum_of_those_bonds'_orders": 1.11, "ligand's_intrinsic_charge_e": -0.4}], "angles_degrees": {"Cp–Y–Cp": [136]}, "centre's_charge_e": {"intrinsic": 0.79, "Bader": 1.38}, "centre's_intrinsic_spin_population": 0.97, "dipole_moment_D": 0.14, "highest_filled_level_eV": -3.43, "orbital_gap_eV": 1.95, "zero_point_energy_kJ_per_mol": 439.0, "entropy_at_298_K_J_per_mol_K": 425, "strongest_harmonic_infrared_bands_[cm⁻¹,km/mol]": [[788, 168], [795, 180], [851, 52], [1038, 49], [3229, 101]], "atoms_Å": "Y 0.000 0.000 0.000; C 0.299 0.209 -2.585; C 0.656 -1.117 -2.268; C 1.850 -1.074 -1.516; C 2.226 0.276 -1.367; C 1.263 1.071 -2.023; H -0.562 0.514 -3.163; H 0.127 -2.008 -2.573; H 2.388 -1.929 -1.133; H 3.102 0.641 -0.851; H 1.276 2.148 -2.100; C -2.515 0.608 -0.362; C -2.476 -0.087 0.864; C -1.775 0.711 1.792; C -1.385 1.902 1.142; C -1.846 1.837 -0.189; H -2.990 0.266 -1.269; H -2.919 -1.052 1.060; H -1.582 0.462 2.825; H -0.852 2.728 1.589; H -1.716 2.599 -0.943"}}, {"species": "NHMe", "name": "methylaminyl radical", "formula": "CH4N", "smiles": "C[NH]", "spin": "doublet", "⟨S²⟩_in_ωB97M-V": 0.754}], "notes_on_the_results": {"doubts": ["The DFT code warned of YCp2 in CCSD(T) (large singles), so that method's value is less sure."]}, "run_times": ["search over shapes, conformers and spins, with the learned potential OrbMol-v2, 3 runs (6 to 27 atoms): 15 to 263 s each on 4 vCPUs (AMD EPYC).", "PBE0-D3(BJ) relaxations and vibrations, in the DFT code (27 atoms): 582 s on 16 vCPUs (AMD EPYC).", "single points in four functionals, with PBE0's charges and bond orders, in the DFT code (27 atoms): 221 s on 16 vCPUs (AMD EPYC).", "PBE0-D3(BJ) relaxations and vibrations, in the DFT code (21 atoms): 814 s on 8 vCPUs (AMD EPYC).", "single points in four functionals, with PBE0's charges and bond orders, in the DFT code (21 atoms): 491 s on 8 vCPUs (AMD EPYC).", "PBE0-D3(BJ) relaxations and vibrations, in the DFT code (6 atoms): 23 s on 4 vCPUs (AMD EPYC).", "single points in four functionals, with PBE0's charges and bond orders, in the DFT code (6 atoms): 20 s on 4 vCPUs (AMD EPYC).", "PBE0 single points without and with spin–orbit coupling, in the DFT code, 2 runs (21 to 27 atoms): 37 to 301 s each on 8 vCPUs (AMD EPYC).", "CCSD(T) in a triple-zeta basis, and MP2 in a quadruple-zeta one, in the DFT code, 2 runs (21 to 27 atoms): 53 to 146 s each on one H200.", "PBE0 single points without and with spin–orbit coupling, in the DFT code (6 atoms): 8 s on 4 vCPUs (AMD EPYC).", "CCSD(T) in a triple-zeta basis, and MP2 in a quadruple-zeta one, in the DFT code (6 atoms): 11 s on 4 vCPUs (AMD EPYC).", "PBE0-D3(BJ) single points of the two unrelaxed fragments, in the DFT code (21 atoms): 35 s on 8 vCPUs (AMD EPYC)."]}